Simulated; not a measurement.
{"formula": "K3Ba2PaS6", "space_group": "C2/m", "property": "spin–orbit splittings at the band edges", "method": {"name": "r²SCAN with spin–orbit coupling", "program": "dft", "known_error": "In our tests on 11 semiconductors with no atom heavier than tellurium, r²SCAN's split-off energies were typically 5% under the measured ones (in Carrier and Wei, arXiv:cond-mat/0403409), while its gaps are usually too narrow, and its spin splittings have had only one test against measurement (Sakano et al., arXiv:1205.3005)."}, "notes": ["The bands, and so the gap, were made self-consistent with spin–orbit coupling, with no atom moved.", "The crystal has an inversion, which with time reversal keeps every level twofold, so no band's spins are split.", "Coordinates of k are in the reciprocal axes of the conventional cell.", "The remaining notes are on the crystal's structure and ground state.", "Few compounds of Pa have been made, so a missing competing phase is likelier than usual.", "The gap in r²SCAN+rVV10 is typically 20 to 30% too narrow, by our tests.", "With spin–orbit coupling a gap in r²SCAN+rVV10 is usually too narrow, so it needn't be nearer the real one than the gap without."], "structure": {"cell": {"a": 7.627, "b": 13.18, "c": 7.63, "beta": 109.78}, "sites": [["K", "2a", 0, 0, 0], ["K", "4g", 0, 0.3304, 0], ["Ba", "4h", 0, 0.1663, 0.5], ["Pa", "2d", 0, 0.5, 0.5], ["S", "4i", 0.2839, 0, 0.7114], ["S", "8j", 0.2166, 0.3551, 0.7148]], "relaxed_in": "r²SCAN+rVV10", "starting_structure": "a calculated one from the Alexandria database"}, "values": {"r²SCAN_gap_without_the_coupling_eV": 2.3, "r²SCAN_gap_with_the_coupling_eV": 2.18, "valence_top_at": "zone-boundary point k = (0.5, 0.5, −0.5)", "conduction_bottom_at": "zone-boundary point k = (0, 0, 0.5)", "valence_spin_splitting_meV": 0, "valence_spin_splitting_coefficient_α_eV_Å": 0, "conduction_spin_splitting_meV": 0, "conduction_spin_splitting_coefficient_α_eV_Å": 0}, "ground_state": {"method": "r²SCAN+rVV10", "program": "dft", "energy_above_hull_meV_per_atom": 0, "magnetic_order": "none"}, "notes_on_the_results": {"notes": ["Without the coupling, neither edge is a threefold level that lies clear of the other bands, so no split-off energy is given."]}, "run_times": {"this_property": ["r²SCAN single point, 2 runs (12 atoms): 7 s (3×3×3 k-mesh) and 22 s (96 k-points) on 4 vCPUs (Intel Xeon).", "r²SCAN single point with band energies (12 atoms, 3×3×3 k-mesh, bands at 72 k-points): 13 s on 16 vCPUs (Intel Xeon).", "r²SCAN single point with band energies (12 atoms, 3×3×3 k-mesh, bands at 24 k-points): 12 s on 4 vCPUs (Intel Xeon).", "r²SCAN+SOC single point with band energies (12 atoms, 3×3×3 k-mesh, with a search for the band edges over many further k-points): 17 s on 16 vCPUs (Intel Xeon).", "Together these used 11 vCPU-minutes."]}}